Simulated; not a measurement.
{"material": "amorphous In₈₃W₁₇ oxide", "nominal_atomic_percent": {"In": 30.13, "O": 63.7, "W": 6.17}, "how_its_cells_were_made": "The learned potential PET-MAD-S 1.6 cooled 6 melts of about 100 atoms (starting temperature 3000 to 3600 K) at 65 to 80 K/ps, with its pressure corrected to DFT's, to 45% of their starting temperature, and then to 300 K in a few ps. VASP, in r²SCAN+rVV10 without spin, then relaxed each glass's atoms and volume at 0 K. Springs kept the hot anions from pairing. So fast a quench leaves more disorder than a real glass has, and the composition may really crystallise or unmix.", "cell": "Number 6 of 6. One cell's values scatter about the glass's.", "atoms_in_the_cell": {"In": 30, "O": 66, "W": 7}, "structure": {"method": "A learned potential's quench, last relaxed in r²SCAN+rVV10 by our DFT code.", "cubic_cell_side_angstrom": 11.081, "positions_angstrom": {"In": [[9.77, 10.48, 2.37], [8.61, 7.92, 7.8], [7.7, 7.84, 4.15], [1.32, 3.77, 10.36], [2.9, 0.91, 5.81], [7.87, 2.19, 4.32], [3.78, 8.32, 5.35], [0.18, 8.51, 10.36], [1.68, 4.38, 4.8], [4.79, 11.04, 8.35], [6.62, 8.56, 10.23], [6.96, 4.77, 2.43], [5.22, 7.74, 1.92], [6.56, 2.49, 7.65], [9.89, 5.42, 9.36], [3.59, 7.8, 9.99], [3.56, 3.67, 7.95], [4.51, 2.74, 0.35], [2.4, 9.81, 2.61], [8.88, 4.81, 5.85], [6.31, 10.3, 5.74], [9.73, 10.52, 5.96], [9.15, 7.55, 1.07], [4.55, 2.36, 3.57], [9.43, 10.68, 9.47], [1.25, 9.76, 7.58], [10.14, 4.31, 2.21], [1.84, 6.46, 7.61], [6.06, 5.3, 9.97], [1.63, 1.78, 2.54]], "O": [[5.79, 4.31, 0.7], [2.42, 10.14, 0.43], [2.19, 8.24, 6.57], [4.27, 6.16, 5.77], [4.86, 9.37, 9.53], [9.48, 8.48, 3.04], [8.11, 9.09, 5.94], [6.22, 3.47, 3.83], [6.97, 5.82, 6.08], [0.55, 10.72, 9.66], [8.07, 4.62, 9.99], [1.74, 8.14, 9.13], [3.07, 2.79, 4.98], [9.66, 0.84, 7.57], [3.93, 1.05, 10.26], [0.26, 7.23, 0.87], [9.86, 3.22, 8.6], [8.65, 5.63, 1.59], [9.47, 1.33, 10.54], [0.86, 5.44, 9.19], [8.84, 4.0, 3.87], [1.49, 1.77, 0.2], [5.25, 6.98, 10.98], [7.03, 2.29, 9.76], [0.65, 11.04, 2.46], [7.83, 11.04, 1.68], [2.57, 5.73, 3.36], [0.89, 0.57, 6.48], [5.64, 8.2, 6.49], [3.3, 2.89, 2.01], [10.94, 3.27, 6.09], [9.84, 9.63, 0.36], [0.54, 3.32, 3.3], [1.33, 2.33, 8.57], [3.91, 8.59, 3.38], [3.05, 0.48, 3.63], [5.12, 9.9, 1.39], [10.29, 9.32, 7.83], [8.14, 2.86, 1.33], [3.42, 3.86, 9.99], [2.97, 7.48, 1.06], [0.72, 6.33, 5.49], [7.22, 8.29, 1.09], [9.29, 6.67, 4.79], [6.62, 0.4, 7.41], [6.49, 9.52, 3.72], [1.24, 8.12, 3.17], [10.32, 3.85, 0.03], [2.7, 10.91, 8.54], [9.48, 6.05, 7.41], [1.64, 4.92, 1.0], [7.82, 9.56, 8.95], [4.17, 10.37, 6.16], [8.0, 2.93, 6.29], [3.99, 6.48, 8.35], [6.71, 6.96, 8.61], [5.62, 4.46, 8.01], [11.0, 9.03, 5.2], [9.13, 0.46, 4.22], [6.29, 6.6, 3.27], [4.41, 1.9, 7.35], [2.23, 4.62, 6.8], [6.11, 0.8, 4.19], [0.03, 6.04, 2.98], [5.55, 1.41, 1.79], [9.46, 7.39, 9.92]], "W": [[8.53, 2.86, 10.69], [2.17, 0.36, 10.32], [5.54, 6.4, 7.0], [10.95, 7.44, 4.34], [10.91, 2.23, 7.52], [1.72, 6.42, 1.92], [6.23, 10.89, 2.38]]}}, "density": {"method": "The volume that VASP's r²SCAN+rVV10 gave after the learned potential's quench.", "known_error": "It was 4% from the measured density (root mean square) in 45 oxide glasses and dense films.", "g_per_cm3": 7.06}, "thermal_conductivity": {"method": "Calculated by the harmonic theory of Allen and Feldman, in r²SCAN+rVV10 without spin, by our plane-wave PAW DFT code. That relaxed the cell's atoms again at its volume, to 0.003 eV/Å, and found its force constants by perturbation theory, at 500 eV and Γ. They were interpolated to 4×4×4 wavevectors, with the long-ranged forces of the Born charges. A mode's diffusivity sums its couplings to the others by the heat flux, and we gave that sum's delta function a Gaussian's standard deviation of 0.96 meV, which is four spacings of the lower half of the modes. The modes have Bose–Einstein statistics, and the structure is frozen at every temperature. Anharmonicity, the long free paths of sound waves, any electrons' heat and a film's interfaces are left out.", "known_error": "It usually reads low, and it failed its check on films. For about 55 bulk oxide glasses at room temperature, it gave a median 0.8 of the measured value, and 0.65 to 1.1 for eight in ten. About a quarter of those were measured as diffusivities, which we multiplied by our own heat capacities. For 19 oxide and nitride films the median was 0.8 too, but that range was 0.5 to 1.6, and it predicted the changes between one laboratory's films no better than assuming none. In–Zn and In–Ga–Zn oxides read 0.45 to 0.75, and no oxide of Hf or Zr could be checked. Other temperatures are nearly unchecked, and the cold values can be much lower still, as Si₃N₄'s was at 100 K.", "at_300_k_w_per_m_k": 0.706, "along_x_y_and_z_at_300_k_w_per_m_k": [0.705, 0.723, 0.69], "by_temperature_w_per_m_k": {"100 K": 0.413, "150 K": 0.532, "200 K": 0.612, "250 K": 0.667, "300 K": 0.706, "400 K": 0.754, "500 K": 0.78, "600 K": 0.796}}, "dielectric_response": {"method": "Perturbation theory in r²SCAN+rVV10 by our DFT code, on a shifted 2×2×2 mesh, with the ions' part from the harmonic modes at Γ. One soft mode can dominate that part in a cell.", "known_error": "These weren't themselves checked against measurements. In 356 oxide cells both constants were a median 2% above those of a method in VASP, whose static constant erred by about 25% against measured oxides. That one was 1.6 to 1.8 times too high for five of nine films with much La or Zr, and only 0.4 to 0.6 of the four highest measured constants, those of Nb₂O₅, SrTa₂O₆, LaLuO₃ and a bismuth borate.", "electronic_dielectric_constant": 4.46, "static_dielectric_constant": 17.6, "mean_born_charges_e": {"In": 3.4, "O": -2.16, "W": 5.78}}, "run_times": ["r²SCAN+rVV10 relaxation, perturbation theory with a field and Allen–Feldman sums in our DFT code (103 atoms): 659 s on 16 vCPUs (AMD EPYC)."]}